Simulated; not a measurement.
{"formula": "PbS", "space_group": "Fm-3m", "property": "sound speeds, the Debye temperature, and rough estimates of the thermal conductivity", "method": {"name": "Christoffel's equation for sound, starting from the crystal as relaxed in PBE", "program": "dft", "run_in": "PBE", "by_quantity": ["Debye temperature, longitudinal speed of sound, transverse speed of sound: PBE, from the elastic constants"], "in_general": "The elastic constants, from strained cells in the ground state's own method, give the speeds and the Debye temperature. Cahill's model gives the conductivity of a glass, and Slack's formula a rough one for the crystal, with no scattering calculated and the anharmonicity guessed from Poisson's ratio. In our test on 51 measured crystals, with r²SCAN's elastic constants, Slack's was typically off by a factor of 2.6, either way. The ground state's own program gives the stresses. Our own scripts fit the elastic constants to them, and apply the published formulas."}, "structure": {"cell": {"a": 6.008}, "sites": [["Pb", "4a", 0, 0, 0], ["S", "4b", 0.5, 0.5, 0.5]], "relaxed_in": "PBE", "starting_structure": "a measured one from the Crystallography Open Database"}, "values": {"longitudinal_sound_speed_of_a_polycrystal_in_km/s": 3.57, "shear_sound_speed_of_a_polycrystal_in_km/s": 2.03, "Debye_mean_of_the_sound_speeds_in_km/s": 2.2, "highest_sound_speed_in_any_direction_in_km/s": 4.14, "lowest_sound_speed_in_any_direction_in_km/s": 1.65, "acoustic_impedance_of_a_polycrystal_in_MRayl": 26.2, "Debye_temperature_from_the_elastic_constants_in_K": 218, "least_lattice_thermal_conductivity_at_300_K_by_Cahill's_model_in_W/(m_K)": 0.45, "lattice_thermal_conductivity_at_300_K_by_Slack's_formula_in_W/(m_K)": 10.4}, "notes_on_the_results": {"notes": ["Sound, from the elastic constants by the DFT code's PBE: in a polycrystal 3.57 km/s lengthwise and 2.03 in shear, from a bulk modulus of 53.0 GPa, a shear modulus of 30.3 GPa and a density of 7.33 g/cm³. Its acoustic impedance is 26.2 MRayl.", "The three waves' speeds in km/s are 4.14, 1.65 and 1.65 along a. Over all directions they range from 1.65 to 4.14.", "Debye temperature: 218 K, from a mean speed of 2.20 km/s, which is over the single crystal's directions and weights the slowest waves most.", "Cahill's model gives 0.45 W/(m K) at 300 K for the conductivity that its lattice would have as a glass, which is roughly the least that it could have.", "Slack's formula gives 10 W/(m K) at 300 K, for 2 atoms in the primitive cell and a Grüneisen parameter of 1.55, which is only guessed from Poisson's ratio, 0.26. No scattering of phonons was calculated."]}, "run_times": {"this_calculation": ["PBE relaxation in a fixed cell for the elastic constants, 2 runs (2 atoms, 1,024 k-points, 1 step): 4 to 5 s each on 4 vCPUs (AMD EPYC)."]}}